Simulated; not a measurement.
{"formula": "Gd2YMg3AuGa2", "space_group": "Amm2", "property": "magnetic ground state among collinear orders", "method": {"name": "r²SCAN", "program": "dft", "known_error": "On compounds whose moments are Gd's in our tests, it told rightly whether a magnet has a net moment or is an antiferromagnet in 74 of 88, and gave a net moment to 14 of the 68 antiferromagnets. Its competing phases and elements may have used any of our builds. Put on one zero, their energies agreed within 0.13 meV per atom in nine of ten, but about one magnetic run in fifty ended in another state."}, "notes": ["The moments are spins alone, and a site's is that within a sphere whose radius is about 0.4 of its atom's shortest bond.", "The values with spin–orbit coupling rest on a further run, with no atom moved and the spins started along c. All the others leave it out.", "r²SCAN can choose the wrong magnetic order in a metal."], "caution": "Some of these results are doubtful; see the notes after them.", "structure": {"cell": {"a": 4.372, "b": 12.725, "c": 7.379}, "sites": [["Gd", "4d", 0, 0.2092, 0], ["Y", "2a", 0, 0, 0.3742], ["Mg", "2b", 0.5, 0, 0.0334], ["Mg", "4e", 0.5, 0.1213, 0.6691], ["Au", "2a", 0, 0, 0.7882], ["Ga", "4e", 0.5, 0.1657, 0.2913]], "relaxed_in": "r²SCAN", "starting_structure": "a calculated one from the Open Quantum Materials Database"}, "values": {"magnetic_order": "antiferromagnetic", "kind_of_order_is_decided_in_this_method": true, "net_moment_μB_per_formula_unit": 0.0, "site_moments_μB": {"Gd": [7.19, -7.19]}, "with_spin_orbit": {"sizes_of_spin_moments_μB": {"Gd": 7.16}}, "without_it_on_the_same_k_points": {"sizes_of_spin_moments_μB": {"Gd": 7.19}}, "list_of_orders": [{"order": "the ground state's order (spins opposed in none of the Gd–Gd pairs at 3.82 Å, all at 4.37 Å and all at 5.34 Å)", "energy_meV_per_magnetic_atom": -21}, {"order": "spins opposed in all of the Gd–Gd pairs at 3.82 Å, none at 4.37 Å and none at 5.34 Å", "energy_meV_per_magnetic_atom": -14.7}, {"order": "spins opposed in none of the Gd–Gd pairs at 3.82 Å, none at 4.37 Å and all at 5.34 Å", "energy_meV_per_magnetic_atom": -13.2}, {"order": "spins opposed in all of the Gd–Gd pairs at 3.82 Å, none at 4.37 Å and all at 5.34 Å", "energy_meV_per_magnetic_atom": -12.8}, {"order": "parallel spins", "energy_meV_per_magnetic_atom": 0}]}, "ground_state": {"method": "r²SCAN", "program": "dft", "energy_above_hull_meV_per_atom": 0}, "notes_on_the_results": {"notes": ["By their coarse meshes of k-points, the list's energies can be several meV off.", "Spins are parallel out to 3.83 Å, and opposed in all of the Gd–Gd pairs at 4.37 Å and in all at 5.32 Å. The spins form alternating (120) layers, 3.6 Å apart.", "This is the lowest state found from nine collinear starts. The list's distances and energies, per Gd, are from rougher runs with fewer k-points, on the structure relaxed from parallel spins. With the two compared states relaxed and with the full k-points, this state lies 18.0 meV per Gd below parallel spins. The list leaves out further states, from −10.2 up."]}}